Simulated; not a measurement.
{"formula": "C20H18N4O15P2V4", "space_group": "P-1", "property": "one free layer's structure and bands, and the energy to peel it off the crystal", "method": {"name": "r²SCAN+rVV10, with HSE06 for the gap that is marked so", "program": "dft", "known_error": "Layers with moments or a Hubbard U are all but untested against measurement, and in our tests of r²SCAN+rVV10 on others its exfoliation energies lay within the wide scatter of measurements for three crystals and 35% under the one measurement for a fourth, the gaps of 11 monolayers were on average a fifth narrower than tunnelling spectra give on a substrate (which itself narrows them), and the ionisation energies of three dichalcogenides were within 0.15 eV of the usual values on a substrate, so that with the narrow gaps their affinities came out 0.4 to 0.6 eV too large, while wide-gap BN's ionisation energy was 1.5 eV too small. Those tests were all without HSE06."}, "notes": ["Here k is in the reciprocal vectors of the layer's cell.", "The layer's values leave out spin–orbit coupling.", "The free layer keeps the order of spins that it has within the crystal, and no other was tried.", "The shortest contact between the crystal's layers is H–O.", "The layer was relaxed with about 14 Å of vacuum between its images, keeping its symmetry, and wasn't tested for distortions or unstable vibrations. Its cell is converged to about 0.3% by its stress, with any steps made between relaxations in fixed cells.", "The space group and the ground state are the bulk crystal's, as are the sizes of the errors in the later notes, though their warnings about the method hold for the layer too.", "The remaining notes are on the crystal's structure and ground state.", "Without a U, the gap in r²SCAN+rVV10 of a compound with moments on an open d shell can be several times too narrow.", "r²SCAN+rVV10 can choose the wrong magnetic order, or give one to a crystal that really has none."], "caution": "Some of these results are doubtful; see the notes after them.", "values": {"exfoliation_energy_meV_per_Å2": 29.0, "exfoliation_energy_meV_per_atom": 34, "layer_band_gap_eV": 1.14, "layer_gap_is_direct": true, "layer_valence_top_at": "k = (0, 0.5)", "layer_conduction_bottom_at": "k = (0, 0.5)", "layer_band_gap_hse06_eV": 2.81, "layer_ionisation_energy_eV": 3.5, "layer_electron_affinity_eV": 2.37, "layer_magnetic_order": "antiferromagnetic", "layer_thickness_between_outermost_nuclei_Å": 12.83, "layer_strain_when_freed_percent": {"least": -1.7, "greatest": 0.8}, "layer_spacing_in_the_crystal_Å": 8.79, "shortest_contact_between_layers_Å": 2.3}, "structure": {"free_layer": {"layer_group_in_its_standard_setting": "p-1", "cell": {"a": 8.091, "b": 9.157, "gamma": 98.68}, "columns": ["element", "x", "y", "height_Å", "moment_within_its_sphere_μB"], "atoms": [["N", 0.2168, 0.8787, -2.992, 0.0], ["N", 0.0241, 0.6318, -2.423, 0.01], ["N", 0.9759, 0.3682, 2.423, -0.01], ["N", 0.7832, 0.1213, 2.992, 0.0], ["H", 0.4152, 0.9815, -6.417, 0.0], ["H", 0.2553, 0.7326, -6.036, 0.0], ["H", 0.1361, 0.5223, -5.456, 0.0], ["H", 0.9553, 0.2915, -4.738, 0.0], ["H", 0.4412, 0.1662, -4.541, 0.0], ["H", 0.8166, 0.2864, -2.504, 0.0], ["H", 0.3071, 0.0886, -2.358, 0.0], ["H", 0.6167, 0.1075, -1.859, 0.0], ["H", 0.8703, 0.5103, -1.065, 0.0], ["H", 0.1297, 0.4897, 1.065, 0.0], ["H", 0.3833, 0.8925, 1.859, 0.0], ["H", 0.6929, 0.9114, 2.358, 0.0], ["H", 0.1834, 0.7137, 2.504, 0.0], ["H", 0.5588, 0.8338, 4.541, 0.0], ["H", 0.0447, 0.7085, 4.738, 0.0], ["H", 0.8639, 0.4777, 5.456, 0.0], ["H", 0.7447, 0.2674, 6.036, 0.0], ["H", 0.5848, 0.0185, 6.417, 0.0], ["V", 0.0996, 0.8018, -0.997, -0.63], ["V", 0.4815, 0.6898, -0.109, -0.04], ["V", 0.5185, 0.3102, 0.109, 0.04], ["V", 0.9004, 0.1982, 0.997, 0.63], ["C", 0.3585, 0.9532, -5.451, 0.0], ["C", 0.27, 0.8132, -5.238, 0.0], ["C", 0.0739, 0.5165, -4.497, 0.0], ["C", 0.3729, 0.0559, -4.422, 0.0], ["C", 0.9726, 0.3881, -4.098, -0.01], ["C", 0.1995, 0.7792, -3.984, 0.0], ["C", 0.0973, 0.6376, -3.642, -0.01], ["C", 0.2992, 0.0137, -3.201, 0.0], ["C", 0.8951, 0.3844, -2.861, 0.0], ["C", 0.9244, 0.5085, -2.053, -0.01], ["C", 0.0756, 0.4915, 2.053, 0.01], ["C", 0.1049, 0.6156, 2.861, 0.0], ["C", 0.7008, 0.9863, 3.201, 0.0], ["C", 0.9027, 0.3624, 3.642, 0.01], ["C", 0.8005, 0.2208, 3.984, 0.0], ["C", 0.0274, 0.6119, 4.098, 0.01], ["C", 0.6271, 0.9441, 4.422, 0.0], ["C", 0.9261, 0.4835, 4.497, 0.0], ["C", 0.73, 0.1868, 5.238, 0.0], ["C", 0.6415, 0.0468, 5.451, 0.0], ["P", 0.7673, 0.9449, -1.148, 0.0], ["P", 0.2327, 0.0551, 1.148, 0.0], ["O", 0.6859, 0.0357, -2.232, 0.0], ["O", 0.9348, 0.9227, -1.704, -0.01], ["O", 0.5224, 0.2406, -1.379, 0.0], ["O", 0.6525, 0.7913, -1.054, 0.0], ["O", 0.3031, 0.7078, -0.874, 0.01], ["O", 0.2313, 0.98, -0.204, -0.01], ["O", 0.0114, 0.2818, -0.163, -0.11], ["O", 0.5, 0.5, 0.0, 0.0], ["O", 0.9886, 0.7182, 0.163, 0.11], ["O", 0.7687, 0.02, 0.204, 0.01], ["O", 0.6969, 0.2922, 0.874, -0.01], ["O", 0.3475, 0.2087, 1.054, 0.0], ["O", 0.4776, 0.7594, 1.379, 0.0], ["O", 0.0652, 0.0773, 1.704, 0.01], ["O", 0.3141, 0.9643, 2.232, 0.0]], "relaxed_in": "r²SCAN+rVV10"}, "bulk_crystal": {"cell": {"a": 8.232, "b": 9.093, "c": 9.532, "alpha": 96.78, "beta": 110.17, "gamma": 99.13}, "sites": [["N", "2i", 0.369, 0.0912, 0.7127], ["N", "2i", 0.4355, 0.6917, 0.3506], ["H", "2i", 0.0166, 0.7679, 0.4103], ["H", "2i", 0.0467, 0.5757, 0.7908], ["H", "2i", 0.0668, 0.7854, 0.6874], ["H", "2i", 0.1976, 0.9649, 0.3345], ["H", "2i", 0.2256, 0.4723, 0.5221], ["H", "2i", 0.2393, 0.4994, 0.2671], ["H", "2i", 0.3005, 0.9946, 0.8743], ["H", "2i", 0.3543, 0.1331, 0.2832], ["H", "2i", 0.4398, 0.658, 0.7507], ["V", "2i", 0.0278, 0.8128, 0.0206], ["V", "2i", 0.4463, 0.7249, 0.1215], ["C", "2i", 0.1144, 0.8591, 0.4952], ["C", "2i", 0.1424, 0.8677, 0.6481], ["C", "2i", 0.2148, 0.9689, 0.4525], ["C", "2i", 0.2711, 0.9846, 0.7534], ["C", "2i", 0.3192, 0.5638, 0.511], ["C", "2i", 0.324, 0.5794, 0.3695], ["C", "2i", 0.3408, 0.0847, 0.5633], ["C", "2i", 0.4378, 0.6672, 0.6379], ["C", "2i", 0.4458, 0.2158, 0.3811], ["C", "2i", 0.4519, 0.2058, 0.5275], ["P", "2i", 0.2204, 0.4251, 0.8775], ["O", "1a", 0, 0, 0], ["O", "2i", 0.0324, 0.2924, 0.1455], ["O", "2i", 0.0983, 0.4968, 0.7498], ["O", "2i", 0.1045, 0.2708, 0.8789], ["O", "2i", 0.2406, 0.8184, 0.1175], ["O", "2i", 0.2757, 0.5272, 0.0309], ["O", "2i", 0.3642, 0.3919, 0.8228], ["O", "2i", 0.4808, 0.7917, 0.9846]], "relaxed_in": "r²SCAN+rVV10", "starting_structure": "a measured one from the Crystallography Open Database"}}, "ground_state": {"method": "r²SCAN+rVV10", "program": "dft", "energy_above_hull_meV_per_atom": 179, "magnetic_order": "antiferromagnetic"}, "notes_on_the_results": {"notes": ["The layer changes its shape when it's freed, with atoms moving by up to 1.8 Å.", "Where the edges lie is less sure than the gap, since other valleys may come close.", "In HSE06, by the DFT code, at the same positions and without spin–orbit coupling, the layer's gap is 2.81 eV. The crystal's gap in HSE06 is 2.77 eV.", "Another pattern of opposed spins may be lower in the crystal."]}, "run_times": {"this_property": ["r²SCAN+rVV10 single point, 5 runs (63 atoms, spin-polarised): from 48 s to 61 s (both of those: 36 k-points) on 16 vCPUs (AMD EPYC), summing to 4.6 min.", "r²SCAN+rVV10 relaxation in a fixed cell, 7 runs (63 atoms, 9 k-points, spin-polarised, cell with vacuum): from 3.3 min (13 steps) to 7.3 min (27 steps) on 16 vCPUs (AMD EPYC), summing to 40 min.", "r²SCAN+rVV10 single point with band energies, 2 runs (63 atoms, 9 k-points, spin-polarised, cell with vacuum): 1.9 min (bands at 15 k-points) and 2.8 min (bands at 35 k-points) on 16 vCPUs (AMD EPYC).", "HSE06 single point with band energies, 2 runs (63 atoms, bands at 2 k-points, spin-polarised): 1.8 min (12 k-points) and 2.6 min (4 k-points, cell with vacuum) on 32 vCPUs (AMD EPYC).", "Together these used 16 vCPU-hours."]}}